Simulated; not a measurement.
{"defect": "interstitial O", "place": "4.1 Å inside the electrode from interface 1", "stack": "monoclinic HfO₂(001) between Ti₃AlC(001) electrodes", "series": ["Interstitial O, in a stack of monoclinic HfO₂(001) between Ti₃AlC(001) electrodes, by its depth", "Interstitial O inside the electrode, for monoclinic HfO₂ between electrodes, by the electrode"], "model": "The clean cell has 276 atoms and an area of 132 Å², with sides of 11.5 and 11.6 Å. It repeats the electrode and the oxide with no vacuum, so it's a shorted capacitor with two interfaces, whose outer planes of metal are 18.8 Å apart. The electrode is 5 atomic planes of cubic antiperovskite Ti₃AlC(001), ending in its planes of Ti and Al, as a stand-in for TiAlC. It's strained by −1.7% and −3.0% in the plane, to fit the oxide, which has r²SCAN's lattice. The oxide has its exact formula, with no further oxygen for the electrode. From interface 1 to 2, its planes of 10 cations have 10, 20, 20, 20, 20, 20 and 10 O atoms before, between and after them. The learned potential PET-MAD annealed its faces from 2200 K, with springs that kept the electrode whole and the layers from mixing. r²SCAN took the lowest of 2 such stacks, tried 14 local disturbances on it (none of the last round lowered it by over 0.06 eV), and relaxed its atoms and period. It is one model, and a real interface has many structures.", "method": "Plane-wave PAW DFT, with waves that fade out about a cutoff of 510 eV and end at 561, a shifted 2×2×1 k-mesh and 0.2 eV of Gaussian smearing, extrapolated to none. The meta-GGA r²SCAN relaxed all the atoms. The screened hybrid HSE06, the meta-GGA LAK and the GGA PBEsol are single points on its structures. Each functional's last run had a search for lower electronic states, and a free spin unless a note says otherwise. A hybrid gives the oxide the widest gap of these, and is the least suited to the metal. The learned potential PET-MAD tried it in 14 voids of this region, and relaxed 23 more starts around the best. r²SCAN relaxed 5 of the resulting forms. Before r²SCAN's lowest form was chosen, another learned potential relaxed 64 distortions of the best so far, and r²SCAN relaxed 2 of the new forms that it gave. The lattice is the clean stack's. Every formation energy includes r²SCAN's step to a 4×4×1 mesh, which is −0.01 eV. The oxide's band edges are its bulk's in the same functional, lined up by the potential at its inner atoms. The cell is neutral, so any charge on the defect comes from the electrodes, whose Fermi level sets it. Every value is for this cell's 7.5 × 10¹³ defects per cm², with no correction to a lone defect. Inside the oxide that density favours smaller charges, lowers a positive defect's levels and raises a negative one's. No value has vibrations or temperature.", "known_errors": "Against 10 measured barriers for electrons, in stacks with stoichiometric interfaces, HSE06 was 1.34 eV off on average (42% of their size), mostly too low. That failed our check, as it did no better between like cases than predicting no change. Against 8 measured barriers for electrons, in stacks with oxidised interfaces, HSE06 was 0.80 eV off on average (25% of their size), mostly too low. That failed our check, as it did no better between like cases than predicting no change. A defect's shift of the barrier had the measured sign in 9 of 9 cases in HSE06, as a median over sites, though 7 of those medians were under 0.1 eV. No formation energy or size of a shift was checked. Where this model's barriers differ from a real gate's, a defect inside the oxide can take another charge there, and its energy differs by about its charge times that. In r²SCAN, doubling the cell's area (at one k-point) lowered the formation energies of charged defects inside the oxide by 0.07 to 0.21 eV in HfO₂ (four cases, averaging 3.5% of their mean size) and by 0.4 to 0.5 eV in SiO₂ (three, 23%). It moved two in amorphous Al₂O₃ by −0.1 and +0.7 eV, the second of which had rebuilt the small cell's glass, and two at an interface by up to 0.06 eV. A harder search, from other random starts, agreed within 0.02 eV in 22 of 23 sampled cases, and lowered one O vacancy in a glass by 1.4 eV (23%). Both used only PET-MAD. Further starts from another learned potential lowered 5 of 50 cases by over 0.1 eV, by a median of 0.4 eV (19%) and up to 4.8, and the method says whether this case had those. No search annealed, so a lower form can still be missed, above all in a glass.", "notes": ["In PBEsol the oxide's inner atoms hold a little charge at the Fermi level, in the tails of the electrode's states or in states of their own.", "With a free spin HSE06 makes a false magnet of this electrode (0.12 μB on its average atom), so its values here have no spin."], "conventions": "A formation energy exchanges atoms with O₂ molecules. Edges and peaks count from the Fermi level, and the near atoms' places from the defect, with z rising through the oxide from interface 1 to 2. The barrier runs from the Fermi level to the oxide's conduction edge. The bands' shift fades towards a far electrode because the two are shorted. The barrier's shift follows that of the bands back to the nearer interface, and a positive one raises the electrode's effective work function.", "formation_energy_eV": {"HSE06": -3.99, "LAK": -3.85, "r²SCAN": -4.16, "PBEsol": -4.17}, "electron_barrier_of_the_clean_interface_eV": {"HSE06": 0.85, "LAK": 0.69, "r²SCAN": 0.57, "PBEsol": 0.41}, "shift_of_that_barrier_eV": {"HSE06": -0.01, "LAK": -0.01, "r²SCAN": -0.01, "PBEsol": -0.01}, "agreement_of_the_functionals": {"formation_energy": "the same sign in all, with a spread of 0.32 eV, or 8% of its mean size", "shift_of_the_barrier": "within 0.02 eV of zero in all, with a spread of 0.00 eV"}, "relaxed_structure": {"r²SCAN": {"bonds_angstrom": {"O277": {"Al56": 1.83, "Ti52": 2.03, "Ti42": 2.04, "Ti20": 2.05, "Ti60": 2.06}}, "largest_move_of_a_host_atom_angstrom": {"within 5 Å": 0.2, "beyond": 0.09}, "near_atoms_angstrom": {"O277": [0.0, 0.0, 0.0], "Al56": [1.28, 1.3, -0.02], "Ti52": [1.21, -1.64, -0.04], "Ti42": [-1.62, 1.24, 0.02], "Ti20": [-0.22, -0.2, -2.03], "Ti60": [-0.22, -0.22, 2.04], "Al43": [-1.88, -1.88, -0.03], "C76": [1.11, -1.74, 2.07], "C21": [-1.71, 1.16, -2.12], "C36": [1.11, -1.73, -2.14], "C61": [-1.72, 1.16, 2.19], "Ti74": [2.63, -0.34, 2.33], "Ti19": [-0.32, 2.65, -2.3], "Ti59": [-0.35, 2.69, 2.29], "Ti34": [2.64, -0.35, -2.36], "Ti22": [-3.15, -0.31, -1.95], "Ti62": [-3.13, -0.34, 1.98]}}}, "other_minima_without_the_electronic_search": {"r²SCAN": [{"eV_higher": 0.03, "bonded_to": "four Ti and one Al"}, {"eV_higher": 0.07, "bonded_to": "four Ti and one Al"}, {"eV_higher": 1.39, "bonded_to": "five Ti and one Al"}]}, "electrons": {"HSE06": {"oxide_edges_nearest_the_defect_in_the_clean_stack_eV": {"valence": -4.83, "conduction": 0.85}, "bader_charges": {"O277": -1.67, "Al56": -0.42, "Ti52": 1.37, "Ti42": 1.33, "Ti20": 1.38, "Ti60": 1.4}, "their_changes_from_the_clean_stack": {"Al56": 0.85, "Ti52": 0.14, "Ti42": 0.15, "Ti20": 0.15, "Ti60": 0.15}, "shift_of_the_oxide's_bands_eV_by_distance_from_that_interface": {"4 Å": -0.01, "7 Å": -0.01, "9 Å": -0.01, "12 Å": -0.01, "15 Å": -0.01}}, "LAK": {"oxide_edges_nearest_the_defect_in_the_clean_stack_eV": {"valence": -4.11, "conduction": 0.69}, "bader_charges": {"O277": -1.62, "Al56": -0.73, "Ti52": 1.49, "Ti42": 1.45, "Ti20": 1.5, "Ti60": 1.51}, "their_changes_from_the_clean_stack": {"Al56": 0.88, "Ti52": 0.11, "Ti42": 0.11, "Ti20": 0.12, "Ti60": 0.12}, "spin_on_the_near_atoms_muB": 0.1, "shift_of_the_oxide's_bands_eV_by_distance_from_that_interface": {"4 Å": -0.01, "7 Å": -0.01, "9 Å": -0.01, "12 Å": -0.01, "15 Å": -0.01}}, "r²SCAN": {"oxide_edges_nearest_the_defect_in_the_clean_stack_eV": {"valence": -4.02, "conduction": 0.57}, "bader_charges": {"O277": -1.63, "Al56": -0.5, "Ti52": 1.36, "Ti42": 1.32, "Ti20": 1.37, "Ti60": 1.39}, "their_changes_from_the_clean_stack": {"Al56": 0.87, "Ti52": 0.13, "Ti42": 0.14, "Ti20": 0.14, "Ti60": 0.14}, "spin_on_the_near_atoms_muB": 0.13, "shift_of_the_oxide's_bands_eV_by_distance_from_that_interface": {"4 Å": -0.01, "7 Å": -0.01, "9 Å": -0.01, "12 Å": -0.01, "15 Å": -0.01}}, "PBEsol": {"oxide_edges_nearest_the_defect_in_the_clean_stack_eV": {"valence": -3.56, "conduction": 0.41}, "bader_charges": {"O277": -1.61, "Al56": -0.24, "Ti52": 1.22, "Ti42": 1.18, "Ti20": 1.23, "Ti60": 1.24}, "their_changes_from_the_clean_stack": {"Al56": 0.81, "Ti52": 0.15, "Ti42": 0.16, "Ti20": 0.15, "Ti60": 0.15}, "spin_on_the_near_atoms_muB": 0.0, "shift_of_the_oxide's_bands_eV_by_distance_from_that_interface": {"4 Å": -0.01, "7 Å": -0.01, "9 Å": -0.01, "12 Å": -0.01, "15 Å": -0.01}}}, "run_times": ["survey of an interstitial's places with the learned potential PET-MAD (277 atoms): 99 s on 16 vCPUs (AMD EPYC).", "search of the defect's forms with the learned potential PET-MAD (277 atoms): 292 s on 16 vCPUs (AMD EPYC).", "relaxation with r²SCAN (276 atoms): 187 s on 16 vCPUs (AMD EPYC).", "single point with r²SCAN, 3 runs (276 to 277 atoms): 1,720 to 3,830 s each on 32 vCPUs (AMD EPYC).", "relaxation with r²SCAN, 8 runs (276 to 277 atoms): 949 to 1,995 s each on 32 vCPUs (AMD EPYC, Intel Xeon).", "relaxations with a learned potential, and not DFT (277 atoms): 11 s on one shared H100.", "single point with r²SCAN, 2 runs (276 to 277 atoms): 100 to 109 s each on one H200.", "single point with HSE06, 2 runs (276 atoms): 100 to 821 s each on one H200.", "single point with HSE06 (277 atoms): 111 s on one H100.", "single point with LAK, 2 runs (276 to 277 atoms): 1,757 to 2,298 s each on 32 vCPUs (AMD EPYC).", "single point with PBEsol, 2 runs (276 to 277 atoms): 1,761 to 2,384 s each on 32 vCPUs (AMD EPYC)."]}